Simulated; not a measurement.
{"formula": "NdNiIn4", "space_group": "Cmcm", "property": "orbital make-up of the electronic states", "method": {"name": "r²SCAN, with Löwdin's projections of the states", "program": "our DFT code", "known_error": "In our tests on 61 crystals, our DFT code and VASP agreed within 0.05 eV on a centre and 1 point on a share nine times in ten, but another choice of orbitals often changes a share by 10 to 60% of itself, and typically moves a centre by 0.1 eV, or by 0.3 for an early metal's d and 0.7 for a metal's p."}, "notes": ["Our DFT code projects the states on free atoms' orbitals, made orthogonal by Löwdin's method, and our own script averages over energy, so counts and shares are approximate.", "A shell's centre is the mean energy of the middle 80% of its filled states, over all its element's atoms, and its marks are the means around their 10% and 90% points. Its count includes its share of the bonds, so a formally empty shell has one too.", "Energies are from the Fermi level, and states are counted down to −12 eV, or −17 for Nd 5d, In 5s and In 5p. A shell may have gaps between its marks, so its centre is a mean and needn't be a level. Weight in a distant band can pull a mark far out, and the centre too.", "Densities of states are of both spins, and are converged to about 5%, except beside narrow peaks and in dips. Those at the Fermi level are averaged over about 0.1 eV, so beside a steep edge they take in its tail.", "The rest of the states lies in shells that aren't named, such as most elements' outer s, or in no orbital, as between the atoms. Most metals' empty p shells aren't projected on, so their neighbours' counts and shares take in part of that weight.", "The d shell of Nd is wide enough to take in part of the neighbours' states, so its weight in the filled states and at the Fermi level can be too high.", "These states are calculated without spin–orbit coupling, which would split In 5p.", "The remaining notes are on the crystal's structure and ground state.", "Nd is calculated as trivalent, with its 4f electrons held in the core, so their moment and levels are left out. Its PAW file is pslibrary's, regenerated with an added f projector that was set by agreement with VASP."], "values": {"filled_shells": {"Nd 5d": {"electrons_per_atom": 2.3, "centre_eV": -2.28, "lower_mark_eV": -6.1, "upper_mark_eV": -0.4}, "Ni 3d": {"electrons_per_atom": 8.9, "centre_eV": -1.89, "lower_mark_eV": -2.8, "upper_mark_eV": -1.1}, "In 5s": {"electrons_per_atom": 1.1, "centre_eV": -5.79, "lower_mark_eV": -8.9, "upper_mark_eV": -2.2}, "In 5p": {"electrons_per_atom": 2.1, "centre_eV": -3.28, "lower_mark_eV": -7.5, "upper_mark_eV": -0.8}}, "states_at_the_fermi_level_per_eV_per_atom": 0.36, "mean_states_per_eV_per_atom_in_ranges_from_the_fermi_level": {"−1.5 to 0 eV": 0.57, "−0.3 to 0 eV": 0.38, "0 to 0.3 eV": 0.31, "0 to 1.5 eV": 0.42}, "shares_at_the_fermi_level_percent": {"In 5p": 41, "Nd 5d": 27, "Ni 3d": 18, "In 5s": 10, "the rest": 4}, "states_at_the_fermi_level_per_eV_per_atom_of_its_element": {"Nd 5d": 0.59, "Ni 3d": 0.38, "In 5s": 0.056, "In 5p": 0.22}}, "structure": {"cell": {"a": 4.442, "b": 16.765, "c": 7.217}, "sites": [["Nd", "4c", 0, 0.3826, 0.25], ["Ni", "4c", 0, 0.726, 0.25], ["In", "4a", 0, 0, 0], ["In", "4c", 0, 0.5753, 0.25], ["In", "8f", 0, 0.189, 0.0482]], "relaxed_in": "r²SCAN", "starting_structure": "a calculated one from the Materials Project"}, "ground_state": {"method": "r²SCAN", "program": "our DFT code", "energy_above_hull_meV_per_atom": 3, "magnetic_order_without_4f_moments": "none"}, "notes_on_the_results": {"notes": ["Within 1.5 eV of the Fermi level the density of states, per eV and atom and averaged over about 0.1 eV, is highest (1.20) at the lower end of that range. Within 1.5 eV of the Fermi level it is lowest (0.31) at +0.20 eV."]}, "run_times": {"this_property": ["Our DFT code, r²SCAN single point with density of states (12 atoms, 320 k-points, 2,025-point k-mesh for the density of states): 53 s on 16 vCPUs (AMD EPYC)."]}}